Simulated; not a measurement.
{"series": "ZnO with n Be on cation sites, in a cell of 48 formula units, as a film at -1% strain", "what_changes": "the number n", "about": "These values are gathered from the members' own records, and the series may have further members that aren't given here. A pair of members is compared in the methods that have both. The methods disagree on it if two put it in opposite orders, each by more than any stated margin, and it's otherwise too close to tell if one is within that margin. Signs are counted likewise. A percentage is null where the mean size is within the margin. Agreement between methods doesn't show that they're right.", "quantities": [{"quantity": "the wurtzite phase's gap, in eV", "methods_and_checks": ["DFT, from structures that the learned potential PET-MAD proposed. Each semilocal functional has its own relaxations, and any other method is a single point on those of r²SCAN+rVV10. A film is a bulk cell, strained from its own composition's stress-free wurtzite phase. The gap counts a defect's level. The nearest checks against measurements follow. The HSE06 gap, against AlScN, AlBN, AlYN and ZnMgO films: 12% off on 13 values (mark 10%); the changes are 39% off; 7 of 8 go the right way. This missed our marks."], "members": [{"member": "n = 0 (Zn48O48)", "r²SCAN+rVV10": 1.2, "r²SCAN": 1.25, "PBEsol": 0.71, "LDA": 0.8, "HSE06": 2.56, "G₀W₀@r²SCAN": 3.09}, {"member": "n = 4 (Zn44Be4O48)", "r²SCAN+rVV10": 1.46, "r²SCAN": 1.5, "PBEsol": 0.95, "LDA": 1.06, "HSE06": 2.8}, {"member": "n = 12 (Zn36Be12O48)", "r²SCAN+rVV10": 2.09, "r²SCAN": 2.12, "PBEsol": 1.55, "LDA": 1.68, "HSE06": 3.42}], "agreement": {"margin": 0.03, "all methods": {"on_each_member's_sign": {"agree": 3, "disagree": 0}, "on_each_pair's_order": {"agree": 3, "disagree": 0}}, "r²SCAN against r²SCAN+rVV10": {"on_each_member's_sign": {"agree": 3, "disagree": 0}, "on_each_pair's_order": {"agree": 3, "disagree": 0}, "mean_difference": 0.04, "mean_absolute_difference_as_percent_of_the_mean_size": 2.5, "mean_absolute_difference_in_changes_between_members_as_percent_of_their_mean_size": 2.2}, "PBEsol against r²SCAN+rVV10": {"on_each_member's_sign": {"agree": 3, "disagree": 0}, "on_each_pair's_order": {"agree": 3, "disagree": 0}, "mean_difference": -0.513, "mean_absolute_difference_as_percent_of_the_mean_size": 32.4, "mean_absolute_difference_in_changes_between_members_as_percent_of_their_mean_size": 5.6}, "LDA against r²SCAN+rVV10": {"on_each_member's_sign": {"agree": 3, "disagree": 0}, "on_each_pair's_order": {"agree": 3, "disagree": 0}, "mean_difference": -0.403, "mean_absolute_difference_as_percent_of_the_mean_size": 25.5, "mean_absolute_difference_in_changes_between_members_as_percent_of_their_mean_size": 1.1}, "HSE06 against r²SCAN+rVV10": {"on_each_member's_sign": {"agree": 3, "disagree": 0}, "on_each_pair's_order": {"agree": 3, "disagree": 0}, "mean_difference": 1.34, "mean_absolute_difference_as_percent_of_the_mean_size": 84.8, "mean_absolute_difference_in_changes_between_members_as_percent_of_their_mean_size": 3.4}}}, {"quantity": "the barrier to uniform reversal by the layered hexagonal structure, in meV per formula unit", "methods_and_checks": ["DFT, from structures that the learned potential PET-MAD proposed. Each semilocal functional has its own relaxations, and any other method is a single point on those of r²SCAN+rVV10. A film is a bulk cell, strained from its own composition's stress-free wurtzite phase. A barrier is its top over the starting state, so it leaves out the larger climb from any lower structure on the way. Barriers have no measured values. The nearest checks against measurements follow, for r²SCAN+rVV10. The steepest slope of a uniform reversal's energy against its polarisation, in stress-free cells, against alloy films' coercive fields: 4.0 times as large on 9 values (mark 50%). This missed our marks. In clamped AlScN it's 6 times. Films switch by nuclei and moving walls. That slope's relative changes, against those of coercive fields: the changes are 39% off; 12 of 14 go the right way. This met our marks."], "members": [{"member": "n = 0 (Zn48O48)", "r²SCAN+rVV10": 313.3, "r²SCAN": 306.3, "PBEsol": 302.7, "LDA": 331.6, "HSE06": 344.3, "RPA@r²SCAN": 342.1}, {"member": "n = 4 (Zn44Be4O48)", "r²SCAN+rVV10": 292.8, "r²SCAN": 281.7, "PBEsol": 278.8, "LDA": 307.4, "HSE06": 303.7}, {"member": "n = 12 (Zn36Be12O48)", "r²SCAN+rVV10": 266.8, "r²SCAN": 250.2, "PBEsol": 257.2, "LDA": 288.6, "HSE06": 254.1}], "agreement": {"margin": 2.0, "all methods": {"on_each_member's_sign": {"agree": 3, "disagree": 0}, "on_each_pair's_order": {"agree": 3, "disagree": 0}}, "r²SCAN against r²SCAN+rVV10": {"on_each_member's_sign": {"agree": 3, "disagree": 0}, "on_each_pair's_order": {"agree": 3, "disagree": 0}, "mean_difference": -11.6, "mean_absolute_difference_as_percent_of_the_mean_size": 4.0, "mean_absolute_difference_in_changes_between_members_as_percent_of_their_mean_size": 20.6}, "PBEsol against r²SCAN+rVV10": {"on_each_member's_sign": {"agree": 3, "disagree": 0}, "on_each_pair's_order": {"agree": 3, "disagree": 0}, "mean_difference": -11.4, "mean_absolute_difference_as_percent_of_the_mean_size": 3.9, "mean_absolute_difference_in_changes_between_members_as_percent_of_their_mean_size": 9.5}, "LDA against r²SCAN+rVV10": {"on_each_member's_sign": {"agree": 3, "disagree": 0}, "on_each_pair's_order": {"agree": 3, "disagree": 0}, "mean_difference": 18.2, "mean_absolute_difference_as_percent_of_the_mean_size": 6.3, "mean_absolute_difference_in_changes_between_members_as_percent_of_their_mean_size": 15.5}, "HSE06 against r²SCAN+rVV10": {"on_each_member's_sign": {"agree": 3, "disagree": 0}, "on_each_pair's_order": {"agree": 3, "disagree": 0}, "mean_difference": 9.73, "mean_absolute_difference_as_percent_of_the_mean_size": 6.3, "mean_absolute_difference_in_changes_between_members_as_percent_of_their_mean_size": 94.0}}}, {"quantity": "the barrier on the lowest free path found, in meV per formula unit", "methods_and_checks": ["DFT, from structures that the learned potential PET-MAD proposed. Each semilocal functional has its own relaxations, and any other method is a single point on those of r²SCAN+rVV10. A film is a bulk cell, strained from its own composition's stress-free wurtzite phase. A barrier is its top over the starting state, so it leaves out the larger climb from any lower structure on the way. On a free path the rows of atoms needn't reverse in step, so its barrier depends on the cell's size. The main method is r²SCAN+rVV10. The other methods have only the saddle that is highest in the main one. Barriers have no measured values. The nearest checks against measurements follow, for r²SCAN+rVV10. The steepest slope of a uniform reversal's energy against its polarisation, in stress-free cells, against alloy films' coercive fields: 4.0 times as large on 9 values (mark 50%). This missed our marks. In clamped AlScN it's 6 times. Films switch by nuclei and moving walls. That slope's relative changes, against those of coercive fields: the changes are 39% off; 12 of 14 go the right way. This met our marks."], "members": [{"member": "n = 0 (Zn48O48)", "r²SCAN+rVV10": 75.1, "r²SCAN": 68.5, "PBEsol": 65.9, "LDA": 74.6, "HSE06": 64.0}, {"member": "n = 4 (Zn44Be4O48)", "r²SCAN+rVV10": 67.7, "r²SCAN": 61.3, "PBEsol": 59.7, "LDA": 68.0, "HSE06": 55.2}, {"member": "n = 12 (Zn36Be12O48)", "note": "Its own record lists a doubt. On the free path HSE06 has only a point at the r²SCAN+rVV10 top, and is much lower there. Its own top may lie elsewhere on that path and be higher.", "r²SCAN+rVV10": 55.1, "r²SCAN": 46.4, "PBEsol": 47.6, "LDA": 58.0, "HSE06": 33.0}], "agreement": {"margin": 2.0, "all methods": {"on_each_member's_sign": {"agree": 3, "disagree": 0}, "on_each_pair's_order": {"agree": 3, "disagree": 0}}, "r²SCAN against r²SCAN+rVV10": {"on_each_member's_sign": {"agree": 3, "disagree": 0}, "on_each_pair's_order": {"agree": 3, "disagree": 0}, "mean_difference": -7.23, "mean_absolute_difference_as_percent_of_the_mean_size": 11.0, "mean_absolute_difference_in_changes_between_members_as_percent_of_their_mean_size": 11.5}, "PBEsol against r²SCAN+rVV10": {"on_each_member's_sign": {"agree": 3, "disagree": 0}, "on_each_pair's_order": {"agree": 3, "disagree": 0}, "mean_difference": -8.23, "mean_absolute_difference_as_percent_of_the_mean_size": 12.5, "mean_absolute_difference_in_changes_between_members_as_percent_of_their_mean_size": 8.5}, "LDA against r²SCAN+rVV10": {"on_each_member's_sign": {"agree": 3, "disagree": 0}, "on_each_pair's_order": {"agree": 3, "disagree": 0}, "mean_difference": 0.9, "mean_absolute_difference_as_percent_of_the_mean_size": 1.9, "mean_absolute_difference_in_changes_between_members_as_percent_of_their_mean_size": 17.0}, "HSE06 against r²SCAN+rVV10": {"on_each_member's_sign": {"agree": 3, "disagree": 0}, "on_each_pair's_order": {"agree": 3, "disagree": 0}, "mean_difference": -15.2, "mean_absolute_difference_as_percent_of_the_mean_size": 23.1, "mean_absolute_difference_in_changes_between_members_as_percent_of_their_mean_size": 55.0}}}, {"quantity": "the polarisation that reverses by the layered hexagonal structure, in μC/cm²", "methods_and_checks": ["DFT, from structures that the learned potential PET-MAD proposed. Each semilocal functional has its own relaxations, and any other method is a single point on those of r²SCAN+rVV10. A film is a bulk cell, strained from its own composition's stress-free wurtzite phase. The nearest checks against measurements follow, for r²SCAN+rVV10. The polarisation, against the remanent one of AlScN, AlBN, AlYN, AlGdN, GaScN and ZnMgO films: 7% off on 15 values (mark 10%); the changes are 37% off; 6 of 6 go the right way. This met our marks."], "members": [{"member": "n = 0 (Zn48O48)", "r²SCAN+rVV10": 90.0, "r²SCAN": 89.2, "PBEsol": 89.9, "LDA": 92.6}, {"member": "n = 4 (Zn44Be4O48)", "r²SCAN+rVV10": 92.3, "r²SCAN": 91.5, "PBEsol": 92.3, "LDA": 95.1}, {"member": "n = 12 (Zn36Be12O48)", "r²SCAN+rVV10": 96.7, "r²SCAN": 95.9, "PBEsol": 96.8, "LDA": 99.6}], "agreement": {"margin": 0.3, "all methods": {"on_each_member's_sign": {"agree": 3, "disagree": 0}, "on_each_pair's_order": {"agree": 3, "disagree": 0}}, "r²SCAN against r²SCAN+rVV10": {"on_each_member's_sign": {"agree": 3, "disagree": 0}, "on_each_pair's_order": {"agree": 3, "disagree": 0}, "mean_difference": -0.8, "mean_absolute_difference_as_percent_of_the_mean_size": 0.9, "mean_absolute_difference_in_changes_between_members_as_percent_of_their_mean_size": 0.0}, "PBEsol against r²SCAN+rVV10": {"on_each_member's_sign": {"agree": 3, "disagree": 0}, "on_each_pair's_order": {"agree": 3, "disagree": 0}, "mean_difference": 0.0, "mean_absolute_difference_as_percent_of_the_mean_size": 0.1, "mean_absolute_difference_in_changes_between_members_as_percent_of_their_mean_size": 3.0}, "LDA against r²SCAN+rVV10": {"on_each_member's_sign": {"agree": 3, "disagree": 0}, "on_each_pair's_order": {"agree": 3, "disagree": 0}, "mean_difference": 2.77, "mean_absolute_difference_as_percent_of_the_mean_size": 3.0, "mean_absolute_difference_in_changes_between_members_as_percent_of_their_mean_size": 4.5}}}]}